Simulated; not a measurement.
{"material": "Pm-3n Mo₃Ga(100) on P4₁32 Mo₃Al₂C(100)", "family": "joints between two conductors", "design": {"substrate": "Mo3Al2C", "film": "Mo3Ga", "fit": 1}, "method": "One abrupt interface between two stoichiometric slabs in vacuum, at 0 K, with the film strained to the substrate. Indices are on the axes of each space group's standard setting. Each crystal was relaxed beforehand in r²SCAN+rVV10 in VASP. The learned potential PET-MAD ranked its faces and endings, and with D3 chose the arrangement, and but for magnetic metals and some other magnets set the film's thinning and inner displacements and each slab's far face, which DFT holds as they are. r²SCAN+rVV10 in our DFT code (PAW, 480 eV, dipole correction) relaxed up to 6 Å on each side of the interface, and the same atoms of each slab alone, for up to three pairs of endings. The values are those of the pair with the highest work of separation less the cost of its two cuts, which is the potential's less what the bare slabs gain in DFT.", "check_against_measurements": {"summary": "The works were compared with published values for 30 pairs. The 6 pairs of solid elements, whose values rest on estimated surface energies, were 0.27 J/m² off (root mean square), but the 24 of a metal on a carbide, nitride or boride, mostly measured as liquid drops and then raised by 28% (the median by which the solid metals' calculated surface energies exceed their liquids' measured surface tensions), were 1.3 J/m² too high on average, and their differences hardly beat predicting none (1.15 against 1.26 J/m²). The work functions of 41 faces, nearly all of elements, were 0.31 eV off, and 0.11 eV too low on average. Works between other compounds, and the distance, are unchecked. About a fifth of the library was added after this comparison: most of its magnets, ordered alloys and semimetals, every crystal of over 24 atoms, and those with Pr, Nd or a noble gas.", "properties": {"work of separation": {"bar": "missed, with an error in a change of 1.18 J/m², against a bar of 0.45 and 1.44 for predicting no change", "least_change_taken_as_resolved": "1.45 J/m²"}, "contact potential": {"bar": "missed, with an error in a change of 0.41 eV, against a bar of 0.30 and 0.82 for predicting no change", "least_change_taken_as_resolved": "0.45 eV"}}}, "warnings": ["Nothing tests how far the two crystals would react in time, or whether this interface could be grown. Other faces, endings or oxygen contents can give very different values."], "substrate": {"formula": "Mo3Al2C", "space_group": "P4_132", "lattice_lengths_A": [6.846, 6.846, 6.846], "face": "(100)", "cells_in_the_ending": 1, "outer_planes_before_relaxing": "MoAl, MoC at 0.5 Å, MoAl at 1.0 Å, MoAl at 1.8 Å", "on_the_relaxed_bare_face": "each element's outermost atom lies at a depth of 0.0 Å for Al, 0.1 Å for Mo and 0.5 Å for C", "bare_work_function_eV": 4.33}, "film": {"formula": "Mo3Ga", "space_group": "Pm-3n", "lattice_lengths_A": [4.935, 4.935, 4.935], "face": "(100)", "cells_in_the_ending": 1, "outer_planes_before_relaxing": "Mo, Mo₂Ga at 1.2 Å, Mo at 2.5 Å", "on_the_relaxed_bare_face": "each element's outermost atom lies at a depth of 0.0 Å for Mo and 0.9 Å for Ga", "note": "The lattice lengths are the unstrained crystal's, and the bare levels the strained film's.", "bare_work_function_eV": 4.09}, "fit": "2 cells of Mo₃Ga(100) on 1 of Mo₃Al₂C(100), with [01-1] along [010], in 46.9 Å² and 82 atoms; the film is strained by −1.9% and −1.9% in the plane and +1.1% along its normal", "values": {"work_of_separation_J_per_m2": 4.81, "shortest_distance_across_A": 2.19, "contact_potential_eV": -0.24}, "standard_errors": {"work_of_separation_J_per_m2": 0.02, "contact_potential_eV": 0.05, "shortest_distance_across_A": 0.06}, "definitions": {"work_of_separation_J_per_m2": "The energy to part the interface into two relaxed slabs, with the film still strained.", "shortest_distance_across_A": "The shortest distance between an atom of the substrate and one of the film.", "contact_potential_eV": "The film's work function less the substrate's, on the bare faces that join.", "standard_errors": "Rough allowances for tied endings, a field in a slab, charge in r²SCAN's bands or a semimetal's gap on the k-mesh. They aren't statistical, and leave out the method's own error."}, "search": ["the learned potential PET-MAD, with D3's dispersion, relaxed 96 placings of 6 pairs of endings, and has a work of separation of 5.02 J/m² for this one", "Mo₃Al₂C ends, before relaxing and in one cell of its face, in MoAl, MoC at 0.5 Å, MoAl at 1.0 Å, MoAl at 1.8 Å", "Mo₃Ga ends, before relaxing and in one cell of its face, in Mo, Mo₂Ga at 1.2 Å, Mo at 2.5 Å"], "other_endings": ["in the same DFT with Mo₃Al₂C ending in MoC, MoAl at 0.5 Å, MoAl at 1.3 Å, MoC at 1.7 Å, which ranks 0.07 J/m² behind: contact potential −0.13 eV and work of separation 4.84 J/m², with a bare work function of 4.22 eV for Mo₃Al₂C and Mo–C nearest across (its joined cell's furthest atom, of Mo, moved 0.50 Å)", "in the same DFT with Mo₃Al₂C ending in MoAl, MoAl at 0.9 Å, MoC at 1.3 Å, MoAl at 1.8 Å, which ranks 0.22 J/m² behind: contact potential −0.26 eV and work of separation 4.68 J/m², with a bare work function of 4.35 eV for Mo₃Al₂C and Mo–C nearest across (its joined cell's furthest atom, of Al, moved 1.29 Å; less sure, for a rearranged joined cell)", "another pair of endings ties with the first, in this ranking or in the potential's alone, so its values could have come first"], "bonding": "shortest distance across 2.19 Å (Mo–C, the film's atom first); contacts within 1.17 times their covalent radii and 0.7 Å of both atoms' shortest: Mo–C 2.1 per nm² at 2.19 Å, Mo–Al 12.8 per nm² at 2.42–2.73 Å, Mo–Mo 27.7 per nm² at 2.64–3.32 Å, Ga–Mo 6.4 per nm² at 2.67–2.81 Å", "structure": {"cell_A": [[6.846, 0.0, 0.0], [0.0, 6.846, 0.0], [0.0, 0.0, 38.4]], "symbols": "Mo Al Mo C Al Mo Mo Al Mo C Al Mo Mo Al Mo C Al Mo Mo Al Mo C Al Mo Mo Al Mo C Al Mo Mo Al Mo C Al Mo Mo Al Mo C Al Mo Mo Mo Ga Mo Mo Mo Ga Mo Mo Mo Ga Mo Mo Mo Ga Mo Mo Mo Ga Mo Mo Mo Ga Mo Mo Mo Ga Mo Mo Mo Ga Mo Mo Mo Ga Mo Mo Mo Ga Mo", "substrate_atoms": 42, "positions_from_the_learned_potential_A": [[3.25, 2.55, 7.66], [5.69, 1.26, 7.62], [1.37, 0.5, 8.35], [4.32, 4.15, 7.96], [0.6, 3.22, 8.22], [5.71, 5.45, 8.57], [2.71, 4.86, 9.16], [3.89, 0.49, 9.27], [4.86, 3.08, 9.81], [0.84, 5.83, 9.5], [2.16, 2.25, 10.13], [6.52, 0.75, 10.29], [0.32, 4.38, 10.87], [4.65, 5.63, 11.01], [2.03, 6.55, 11.4], [6.09, 2.55, 11.38], [2.97, 3.92, 11.81], [4.3, 1.4, 11.97], [0.87, 2.06, 12.59], [6.39, 6.39, 12.71], [5.47, 3.76, 13.1], [2.57, 0.86, 13.1], [1.26, 4.69, 13.47], [3.75, 5.98, 13.67], [3.12, 2.62, 14.27], [5.64, 1.24, 14.42], [1.38, 0.38, 14.86], [4.32, 4.39, 14.96], [0.45, 3.0, 15.13], [6.22, 5.46, 15.28], [2.37, 4.76, 15.91], [3.84, 0.56, 16.03], [4.94, 3.0, 16.46], [0.85, 6.01, 16.67], [2.09, 2.18, 16.85], [6.45, 0.54, 17.66], [0.18, 4.49, 18.08], [4.61, 5.44, 17.22], [2.21, 6.52, 18.21], [6.29, 2.52, 18.04], [2.96, 3.96, 18.43], [4.05, 1.53, 18.57], [5.53, 1.37, 30.43], [3.79, 3.11, 30.43], [6.37, 3.96, 30.78], [1.23, 2.24, 29.53], [5.52, 3.11, 28.18], [0.37, 4.8, 28.18], [6.37, 0.53, 28.09], [1.23, 2.24, 26.95], [5.51, 1.38, 25.7], [3.8, 3.1, 25.7], [6.37, 3.95, 25.7], [1.23, 2.24, 24.45], [5.52, 3.1, 23.23], [0.37, 4.81, 23.21], [6.39, 0.53, 23.19], [1.23, 2.25, 21.93], [5.52, 1.36, 20.78], [3.79, 3.08, 20.85], [6.36, 3.93, 20.7], [1.18, 2.2, 19.35], [2.1, 4.8, 30.43], [0.37, 6.53, 30.43], [2.94, 0.53, 30.78], [4.66, 5.67, 29.53], [2.1, 6.53, 28.18], [3.79, 1.37, 28.18], [2.95, 3.95, 28.09], [4.66, 5.66, 26.95], [2.09, 4.81, 25.7], [0.38, 6.52, 25.7], [2.94, 0.53, 25.7], [4.66, 5.67, 24.48], [2.09, 6.52, 23.19], [3.81, 1.38, 23.23], [2.93, 3.95, 23.24], [4.66, 5.67, 22.01], [2.09, 4.83, 20.75], [0.37, 6.5, 20.56], [2.9, 0.53, 20.74], [4.72, 5.72, 19.62]], "relaxed_positions_A": [[3.25, 2.55, 7.66], [5.69, 1.26, 7.62], [1.37, 0.5, 8.35], [4.32, 4.15, 7.96], [0.6, 3.22, 8.22], [5.71, 5.45, 8.57], [2.71, 4.86, 9.16], [3.89, 0.49, 9.27], [4.86, 3.08, 9.81], [0.84, 5.83, 9.5], [2.16, 2.25, 10.13], [6.52, 0.75, 10.29], [0.32, 4.38, 10.87], [4.65, 5.63, 11.01], [2.03, 6.55, 11.4], [6.09, 2.55, 11.38], [2.97, 3.92, 11.81], [4.3, 1.4, 11.97], [0.87, 2.06, 12.59], [6.39, 6.39, 12.71], [5.47, 3.76, 13.1], [2.57, 0.86, 13.1], [1.27, 4.7, 13.47], [3.76, 5.98, 13.7], [3.13, 2.63, 14.3], [5.65, 1.23, 14.45], [1.4, 0.4, 14.89], [4.34, 4.38, 14.98], [0.48, 3.01, 15.17], [6.24, 5.46, 15.28], [2.38, 4.77, 15.92], [3.85, 0.57, 16.07], [4.96, 2.99, 16.51], [0.86, 6.01, 16.67], [2.1, 2.19, 16.9], [6.44, 0.53, 17.66], [0.24, 4.45, 18.09], [4.63, 5.41, 17.24], [2.2, 6.52, 18.24], [6.27, 2.48, 18.13], [3.01, 3.95, 18.5], [4.07, 1.5, 18.62], [5.53, 1.37, 30.5], [3.8, 3.11, 30.5], [6.38, 3.96, 30.85], [1.24, 2.24, 29.6], [5.53, 3.11, 28.25], [0.38, 4.8, 28.25], [6.38, 0.53, 28.17], [1.24, 2.24, 27.02], [5.52, 1.38, 25.77], [3.81, 3.1, 25.77], [6.38, 3.95, 25.77], [1.23, 2.23, 24.51], [5.53, 3.1, 23.29], [0.39, 4.8, 23.28], [6.39, 0.52, 23.26], [1.23, 2.25, 21.99], [5.54, 1.38, 20.81], [3.78, 3.07, 20.89], [6.36, 3.95, 20.75], [1.17, 2.18, 19.42], [2.11, 4.8, 30.5], [0.38, 6.53, 30.5], [2.95, 0.53, 30.85], [4.66, 5.67, 29.6], [2.11, 6.53, 28.25], [3.8, 1.37, 28.25], [2.95, 3.95, 28.17], [4.66, 5.66, 27.02], [2.1, 4.81, 25.77], [0.38, 6.52, 25.77], [2.95, 0.53, 25.77], [4.67, 5.67, 24.53], [2.09, 6.52, 23.26], [3.82, 1.38, 23.31], [2.95, 3.95, 23.32], [4.67, 5.66, 22.06], [2.09, 4.82, 20.82], [0.36, 6.49, 20.64], [2.91, 0.52, 20.81], [4.72, 5.75, 19.64]], "largest_force_eV_per_A": 0.036}, "run_times": ["structure search with the learned potential PET-MAD and D3 (82 atoms): 347 s on 16 vCPUs (AMD EPYC).", "r²SCAN+rVV10 relaxation of a slab in our DFT code, 7 runs (40 to 82 atoms): 28 to 178 s each on 16 vCPUs (AMD EPYC, Intel Xeon).", "r²SCAN+rVV10 single point of a slab in our DFT code, 7 runs (40 to 82 atoms): 30 to 436 s each on 16 vCPUs (AMD EPYC, Intel Xeon)."]}